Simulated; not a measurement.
{"formula": "GeTe", "space_group": "R3m", "property": "point defect", "of": {"defect": "Gd on Ge's site"}, "method": {"name": "r²SCAN+rVV10 supercell at one k-point, searched from several starting structures in PBEsol, corrected for its size, and set against HSE06's band edges, with the energies of the states that are stable or nearly so from a larger supercell of 100 atoms, with the 4f electrons of Gd held in the core, as many as Gd³⁺ has, but put in the valence for a final correction to the energy", "program": "VASP 6.6.1, with our DFT code for the band edges and the permittivity, and pydefect 0.10.1 for the correction", "known_error": "This sort of defect wasn't checked systematically, but donors' levels deeper than 0.1 eV were 0.4 eV from measured ones on average, and anion vacancies' 0.6 eV; any level at which the 4f shell of Gd gains or loses an electron is missing, and so is any charge that needs one; formation energies were 0.5 eV off for Schottky and Frenkel pairs, nearly all in halides, and a like calculation of neutral oxygen vacancies was 0.8 eV off; those tests had no larger supercell. The correction for Gd's 4f electrons hasn't been checked against measurement. This method failed a later check on impurities in Ge, which was that check's only host with a gap under 1 eV. It missed 7 of 21 measured levels, and we allowed at most a fifth. With each missed one put at a band edge, it was off by 24% of the gap on average, and a guess of mid-gap by 23%. That leaves out 9 more, which it hadn't settled or hadn't been run for."}, "notes": ["Charges from +1 to −1 were calculated, in a supercell of 50 atoms whose images lie 10.8 Å apart. There, at one mean-value k-point, away from Γ, VASP relaxed 13 defect structures with PBEsol, and then, with r²SCAN+rVV10, the best at each charge that the defect held. A relaxation stops, often at its first step in the second functional, once it is predicted to gain under 4 meV more in the first or 8 meV in the second, and that gain is counted. One that runs out of steps may have up to 50 meV left. The size correction (after Kumagai and Oba) uses a static permittivity of 39 to 104 by axis.", "Only the nearest neighbours are listed, so longer bonds may be left out.", "The remaining notes are on the crystal's structure and ground state.", "A real form can lie above another if it is made at high pressure or temperature. DFT can also misrank two forms, as r²SCAN puts rutile above anatase, and hcp Co above bcc.", "Without spin–orbit coupling, a narrow gap in r²SCAN+rVV10 of a compound of Sb, Te, Hg or Tl can be too wide as well as too narrow."], "caution": "The crystal's structure or ground state is in some doubt; see the notes after the results.", "structure": {"cell": {"a": 4.172, "c": 10.81}, "sites": [["Ge", "3a", 0, 0, 0], ["Te", "3a", 0, 0, 0.4677]], "relaxed_in": "r²SCAN+rVV10", "starting_structure": "a calculated one from the Materials Project"}, "values": {"host_band_gap_eV": 0.73, "stable_charges": [1, 0], "transition_levels": [{"charges": "+1/0", "above_valence_band_eV": 0.72, "below_conduction_band_eV": 0.0, "kind": "shallow donor"}], "formation_energy_with_fermi_level_at_valence_band_top_eV": {"+1": 0.87, "0": 1.6, "-1": 2.74}, "formation_energy_with_fermi_level_in_mid_gap_eV": 1.23, "growth_for_these_energies": {"favours_the_defect": "most", "chemical_potentials_from_elements_at_0_K_eV": {"Gd": -4.09, "Ge": 0.0}, "in_equilibrium_with": ["elemental Ge", "solid GdTe₃ (structure by analogy)"]}}, "ground_state": {"method": "r²SCAN+rVV10", "program": "our DFT code", "energy_above_hull_meV_per_atom": 24, "magnetic_order": "none"}, "notes_on_the_results": {"notes": ["Aligned by the mean electrostatic potential, HSE06's valence-band top lies 0.09 eV below r²SCAN+rVV10's, and its conduction-band bottom 0.12 eV above r²SCAN+rVV10's, whose gap is 0.52 eV with the supercell's settings. These values leave out spin–orbit coupling, which narrows the ground state's gap by 0.08 eV. Unless it is said below, a deep level stays put while those edges move, so its depth changes by that edge's shift.", "With r²SCAN+rVV10, VASP also relaxed the states that are stable or nearly so in a larger supercell, of 100 atoms whose images lie 14.0 Å apart, and corrected them likewise. That changed their energies by −0.22 eV at +1 and +0.10 eV at −1. The results include those changes, while the structures and any other state's energy are the first cell's. Counting from the valence-band top, the first cell alone gave (+1/0) shallow, under 0.01 eV from the conduction-band bottom by a hydrogen-like model. A still larger cell might move the formation energy by up to as much again, either way.", "The level (+1/0) is shallow: no deeper state of its electron was found by a search that began in PBEsol, and a hydrogen-like model with a calculated band mass of 0.19 free-electron masses binds it by under 0.01 eV. No negative state was found to be stable in the gap (though the crossing (+1/−1) lies only 0.21 eV inside the conduction band).", "At a charge of +1, it has 6 Te at 3.05 to 3.10 Å, where Ge had 6 Te at 2.81 to 3.23 Å, and lies 0.4 Å off the site.", "At a charge of −1 it or the atoms near it can rearrange, but the best such structure that was found misses being stable by 0.42 eV where it comes nearest: it has 6 Te at 3.02 to 3.13 Å and 2 Ge at 3.56 to 3.69 Å, where Ge had 6 Te at 2.81 to 3.23 Å, and lies 0.4 Å off the site, and 2 Ge atoms have moved 0.8 Å off their sites.", "The 4f electrons of Gd are held in the core, so any band edge, level or trapping that they would bring is left out. But the competing phases have those electrons in the valence. So VASP repeated the finished first supercell that way at a charge of +1, with the atoms held and seven more unpaired electrons, and likewise the ferromagnetic metal. That moved the formation energy by +0.15 eV at +1, which the energies here include. The change at +1 is taken to hold at charges of 0 and −1 too, where Gd's own state is much the same. At a charge of −1 the extra electrons spread widely from each of the search's usual starting structures that settled in PBEsol, whose conduction band lies too low. So four distorted starting structures were relaxed again at a k-point where that band lies 0.08 eV higher. The lowest structure that kept those electrons localised was relaxed in r²SCAN+rVV10 at the usual k-point, and kept them there too.", "The functionals r²SCAN+rVV10, HSE06 and DD-RSH-CAM agree that this defect can turn positive (a donor level), and that it is stable at a charge of +1 and 0. A level counts here however deep it is, and needn't dope the crystal. The one level that can be compared is (+1/0): r²SCAN+rVV10, HSE06 and DD-RSH-CAM make it shallow by the same hydrogen-like model, and differ by 1% of the gap. These results aren't independent: each hybrid starts from r²SCAN+rVV10's structures and spins and tries no other charge, and r²SCAN+rVV10 takes HSE06's band edges.", "The remaining notes are on the crystal's structure and ground state.", "The crystal lies 24 meV per atom above another structure of this formula, one from Alexandria in space group R-3m, whose strongest bonds, judged by their lengths, form layers."]}, "run_times": {"this_property": ["Our DFT code, r²SCAN single point, 2 runs (2 atoms): 4 s (9×9×9 k-mesh) and 7 s (196 k-points) on 4 vCPUs (Intel Xeon).", "Our DFT code, r²SCAN single point with band energies, 4 runs (2 atoms): from 4 s (432 k-points, bands at 45 k-points) to 12 s (432 k-points, bands at 249 k-points) on 4 vCPUs, summing to 24 s.", "Our DFT code, HSE06 single point with band energies (2 atoms, 7×7×7 k-mesh, bands at 8 k-points): 24 s on 16 vCPUs (AMD EPYC).", "Our DFT code, r²SCAN DFPT Γ-point phonons, permittivity and Born charges with their ground state (2 atoms, 9×9×9 k-mesh, 18×18×18 k-mesh for the density and further k-points of its own for the field's response): 2.0 min on 4 vCPUs (AMD EPYC).", "pydefect, finite-size charge corrections, 16 runs: 2 to 3 s each on 4 vCPUs, summing to 34 s.", "Its runs, timed or not, include those on the perfect crystal, and any on an element, but not those behind its hull of competing phases."]}}